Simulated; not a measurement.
{"formula": "PbRe2O8", "space_group": "P31m", "property": "Bader charges", "method": {"name": "r²SCAN, with Bader's analysis of the density", "program": "our DFT code", "known_error": "In our tests on over 100 crystals, our DFT code's and VASP's mean charges of an element differed by 0.01 e in the median, and by about 0.3 e at most, in perchlorates, where our DFT code's match a calculation with all the electrons."}, "notes": ["Sites are numbered by element in the order of the structure's list, and are given only where an element's atoms differ by 0.05 e or more.", "A Bader charge is not an oxidation state: in a salt it's usually smaller, and in an alloy it also counts how the atoms share the space.", "Our own script averages the atoms' charges, and gives any maximum of the density on a bond between two like atoms of a non-metal or metalloid to those atoms.", "The values leave out spin–orbit coupling.", "The remaining notes are on the crystal's structure and ground state.", "The gap in r²SCAN is typically 20 to 30% too narrow, by our tests.", "With spin–orbit coupling a gap in r²SCAN is usually too narrow, so it needn't be nearer the real one than the gap without."], "caution": "The crystal's structure or ground state is in some doubt; see the notes after the results.", "structure": {"cell": {"a": 11.362, "c": 4.65}, "sites": [["Pb", "1a", 0, 0, 0], ["Pb", "2b", "1/3", "2/3", 0.4539], ["Re", "3c", 0.2882, 0, 0.4886], ["Re", "3c", 0.6206, 0, 0.9864], ["O", "3c", 0.1426, 0, 0.6037], ["O", "3c", 0.2864, 0, 0.1209], ["O", "3c", 0.6154, 0, 0.6188], ["O", "3c", 0.7669, 0, 0.0894], ["O", "6d", 0.1446, 0.4335, 0.6031], ["O", "6d", 0.1473, 0.6235, 0.1018]], "relaxed_in": "r²SCAN", "starting_structure": "a calculated one from the Materials Project"}, "values": {"mean_charges_e": {"Pb": 1.63, "Re": 2.96, "O": -0.94}, "charges_of_unlike_sites_e": {"O1": -0.97, "O2": -0.89, "O3": -0.89, "O4": -0.94, "O5": -0.95, "O6": -0.98}, "mean_basin_volumes_Å3": {"Pb": 21.5, "Re": 11.3, "O": 16.2}}, "ground_state": {"method": "r²SCAN", "program": "our DFT code", "energy_above_hull_meV_per_atom": 0, "magnetic_order": "none"}, "notes_on_the_results": {"notes": ["The remaining notes are on the crystal's structure and ground state.", "The ground state's band edges weren't searched for again with spin–orbit coupling, so its gap with that may be too wide."]}, "run_times": {"this_property": ["Our DFT code, r²SCAN single point with Bader charges (33 atoms, 81 k-points): 25 s on 16 vCPUs (AMD EPYC)."]}}